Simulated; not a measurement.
{"formula": "HfZrMnIr", "space_group": "F-43m", "property": "vacancy", "of": {"defect": "Hf vacancy", "ends_as": "Mn on Hf's site beside a vacancy of Mn", "charge": 0}, "method": {"name": "r²SCAN supercell, relaxed in a fixed cell", "program": "dft", "known_error": "In 25 pure metals the vacancy's energy was 0.3 eV from the measured one on average and up to 1.1 eV off; no alloy or metallic compound was checked, and of magnetic compounds only two oxides, whose O vacancies were 0.3 and 0.9 eV too high."}, "notes": ["It is in a supercell of 64 atoms that repeats every 11.2 Å.", "In the compound the chemical potential of Hf is at most its element's, and wherever it is lower, the vacancy costs less by as much.", "The values leave out spin–orbit coupling."], "caution": "Some of these results are doubtful; see the notes after them.", "values": {"formation_energy_with_its_atom_put_in_its_element_eV": 1.07, "the_same_with_no_atom_moved_eV": 4.48, "element_as": "hcp Hf (space group P6_3/mmc)", "change_of_net_moment_muB": null}, "structure": {"cell": {"a": 6.443}, "sites": [["Hf", "4a", 0, 0, 0], ["Zr", "4b", 0.5, 0.5, 0.5], ["Mn", "4c", 0.25, 0.25, 0.25], ["Ir", "4d", 0.75, 0.75, 0.75]], "relaxed_in": "r²SCAN", "starting_structure": "a calculated one from the Alexandria database"}, "ground_state": {"method": "r²SCAN", "program": "dft", "energy_above_hull_meV_per_atom": 94, "magnetic_order": "none"}, "notes_on_the_results": {"notes": ["Relaxing moves the nearest atoms: 4 Mn by between 2.74 Å inwards and 0.02 Å outwards; 4 Ir by 0.06 Å outwards on average; 6 Zr by 0.10 Å inwards on average. One Mn atom moves into the empty site and leaves its own, so the defect is an antisite beside a vacancy of Mn. The distances that shorten by 0.4 Å or more, to under 3.6 Å, are 3 Mn–Zr from 5.34 to 3.13 Å, 3 Mn–Mn from 4.56 to 2.79 Å and 1 Ir–Mn from 5.58 to 2.81 Å.", "A learned potential (PET-OMat) gave DFT its first guess. It also pushed the atoms around this vacancy to look for other minima, and the lowest that it reached in that way led DFT to the form that counts. Such a search can miss a still lower one. Also relaxed: the same site from the undistorted crystal, 2.76 eV higher (its largest move is Zr's 0.14 Å). That comparison is only on the relaxation's coarser k-points.", "It came out with a moment of 4.5 μB, which isn't settled, since r²SCAN gives false moments to some non-magnetic metals."]}, "run_times": {"this_property": ["The learned potential PET-OMat, relaxations of a supercell with a vacancy (63 atoms, 1 defect position): 23 s on 16 vCPUs (Intel Xeon).", "r²SCAN relaxation in a fixed cell, 4 runs (3×3×3 k-mesh): from 31 s (63 atoms, 6 steps) to 91 s (63 atoms, spin-polarised, 5 steps) on 16 vCPUs (AMD EPYC), summing to 3.5 min.", "r²SCAN single point, 5 runs (63 atoms, spin-polarised): from 56 s to 5.1 min (both of those: 3×3×3 k-mesh) on 16 vCPUs, summing to 18 min.", "r²SCAN single point, 2 runs (4 atoms): 3 s (432 k-points) and 7 s (3,456 k-points) on 4 vCPUs (AMD EPYC).", "Together these used 5.8 vCPU-hours.", "Its runs, timed or not, include those on the perfect crystal, but not any shared ones behind its element's energy."]}}